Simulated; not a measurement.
{"formula": "Sr2MgH6", "space_group": "P-3m1", "property": "lattice thermal conductivity", "of": {"temperature_K": 300}, "method": {"name": "harmonic phonons by finite displacements in r²SCAN", "program": "Our DFT code for the forces and phonopy 4.13 for the interpolation, with our own scripts for the force constants and sums", "known_error": "In our tests of r²SCAN, 11 of 136 crystals with a measured structure had an imaginary mode, and in 7 crystals whose lowest mode was at 20i to 73i cm⁻¹, VASP's lay within 9 cm⁻¹ of it."}, "notes": ["The remaining notes are on the crystal's structure and ground state.", "The gap in r²SCAN is typically 20 to 30% too narrow, by our tests."], "caution": "Some of these results are doubtful; see the notes after them.", "structure": {"cell": {"a": 5.471, "c": 4.187}, "sites": [["Sr", "2d", "1/3", "2/3", 0.2636], ["Mg", "1a", 0, 0, 0], ["H", "6i", 0.1767, 0.8233, 0.7652]], "relaxed_in": "r²SCAN", "starting_structure": "a calculated one from the Materials Project"}, "values": {"conductivity_W_per_m_K": null}, "ground_state": {"method": "r²SCAN", "program": "our DFT code", "energy_above_hull_meV_per_atom": 5, "magnetic_order": "none"}, "notes_on_the_results": {"notes": ["No conductivity was calculated, since the Boltzmann equation needs every phonon to be real.", "There are imaginary modes at 1 of the 6 wavevectors that were calculated. The lowest calculated mode is 215i cm⁻¹ at Γ. It has 100% of its kinetic energy on H, and moves the atoms mostly perpendicular to c. H moves furthest. So the crystal would distort at 0 K, unless zero-point motion prevents it. Heat can make such a structure stable, which harmonic phonons can't show."]}, "run_times": {"this_property": ["Our DFT code, r²SCAN single point, 9 runs (9 atoms, 288 k-points): 4 to 8 s each on 4 vCPUs (AMD EPYC), summing to 66 s.", "Our DFT code, r²SCAN single point, 34 runs: from 8 s (18 atoms, 144 k-points) to 25 s (36 atoms, 72 k-points) on 16 vCPUs (AMD EPYC), summing to 7.5 min.", "Our DFT code, r²SCAN DFPT permittivity and Born charges with their ground state (9 atoms, 150 k-points, further k-points of its own for the field's response): 8 s on 16 vCPUs (AMD EPYC).", "phonopy, phonon spectrum and thermal properties from given force constants (9 atoms): 4 s on 4 vCPUs (AMD EPYC).", "phonopy, phonon density of states from given force constants (9 atoms): 3 s on 4 vCPUs (AMD EPYC).", "Together these used 2.1 vCPU-hours."]}}